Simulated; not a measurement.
{"formula": "K2PtS2", "space_group": "Immm", "property": "orbital make-up of the electronic states", "method": {"name": "r²SCAN, with Löwdin's projections of the states", "program": "our DFT code", "known_error": "In our tests on 61 crystals, our DFT code and VASP agreed within 0.05 eV on a centre and 1 point on a share nine times in ten, but another choice of orbitals often changes a share by 10 to 60% of itself, and typically moves a centre by 0.1 eV, or by 0.3 for an early metal's d and 0.7 for a metal's p."}, "notes": ["Our DFT code projects the states on free atoms' orbitals, made orthogonal by Löwdin's method, and our own script averages over energy, so counts and shares are approximate.", "A shell's centre is the mean energy of the middle 80% of its filled states, over all its element's atoms, and its marks are the means around their 10% and 90% points. Its count includes its share of the bonds, so a formally empty shell has one too.", "Energies are from the valence-band top, and states are counted down to −12 eV, or −17 for K 3p and S 3p. A shell may have gaps between its marks, so its centre is a mean and needn't be a level. Weight in a distant band can pull a mark far out, and the centre too.", "The shares of the highest filled and the lowest empty state are means over any states that are degenerate with them. Those within 0.3 eV can differ, since a flatter band nearby can outweigh that state.", "The rest of the states lies in shells that aren't named, such as most elements' outer s, or in no orbital, as between the atoms. Most metals' empty p shells aren't projected on, so their neighbours' counts and shares take in part of that weight.", "These states are calculated without spin–orbit coupling, which would split Pt 5d.", "The remaining notes are on the crystal's structure and ground state.", "The gap in r²SCAN is typically 20 to 30% too narrow, by our tests."], "values": {"filled_shells": {"K 3p": {"electrons_per_atom": 6.0, "centre_eV": -14.15, "lower_mark_eV": -14.4, "upper_mark_eV": -13.9}, "Pt 5d": {"electrons_per_atom": 8.7, "centre_eV": -2.68, "lower_mark_eV": -5.1, "upper_mark_eV": -0.8}, "S 3p": {"electrons_per_atom": 4.9, "centre_eV": -2.93, "lower_mark_eV": -5.4, "upper_mark_eV": -0.7}}, "shares_within_0.3_eV_of_the_valence_band_top_percent": {"S 3p": 52, "Pt 5d": 44, "the rest": 5}, "shares_within_0.3_eV_of_the_conduction_band_bottom_percent": {"S 3p": 39, "Pt 5d": 37, "the rest": 24}, "shares_of_the_highest_filled_state_percent": {"S 3p": 54, "Pt 5d": 44, "the rest": 2}, "shares_of_the_lowest_empty_state_percent": {"Pt 5d": 38, "S 3p": 36, "the rest": 27}}, "structure": {"cell": {"a": 3.617, "b": 7.106, "c": 9.402}, "sites": [["K", "4i", 0, 0, 0.3069], ["Pt", "2b", 0, 0.5, 0.5], ["S", "4g", 0, 0.2163, 0]], "relaxed_in": "r²SCAN", "starting_structure": "a measured one from the Crystallography Open Database"}, "ground_state": {"method": "r²SCAN", "program": "our DFT code", "energy_above_hull_meV_per_atom": 0, "magnetic_order": "none"}, "notes_on_the_results": {"notes": ["The highest energy at which K 3p holds most of the states is −13.93 eV, and the next band begins 0.05 eV above that.", "The remaining notes are on the crystal's structure and ground state.", "An estimate puts this formula's other structure higher. It rests on a stored DFT result in VASP's r²SCAN+D3, shifted by a fit to the scale of our DFT code's r²SCAN. Only the shift depends on a structure that a learned potential relaxed."]}, "run_times": {"this_property": ["Our DFT code, r²SCAN single point with density of states (5 atoms, 8×8×8 k-mesh, 17×17×17 k-mesh for the density of states): 20 s on 16 vCPUs (AMD EPYC)."]}}